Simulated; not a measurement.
{"material": "amorphous Ta₅₂Mo₃₈Ni₁₀", "nominal_atomic_percent": {"Mo": 38.0, "Ni": 10.0, "Ta": 52.0}, "how_its_cells_were_made": "The learned potential PET-MAD-S 1.6 cooled 6 melts of about 100 atoms (starting temperature 2500 to 2700 K) at 20 to 59 K/ps, with its pressure corrected to DFT's, to 45% of their starting temperature, and then to 300 K in a few ps. VASP, in r²SCAN at one k-point, without spin, then relaxed each glass's atoms and volume at 0 K. So fast a quench leaves more disorder than a real glass has, and the composition may really crystallise or unmix.", "cell": "Number 5 of 6. One cell's values scatter about the glass's.", "atoms_in_the_cell": {"Mo": 38, "Ni": 10, "Ta": 52}, "structure": {"method": "A learned potential's quench, relaxed in r²SCAN by VASP.", "cubic_cell_side_angstrom": 11.885, "positions_angstrom": {"Mo": [[2.57, 11.48, 6.24], [11.86, 8.6, 0.51], [2.51, 6.98, 1.0], [5.9, 11.48, 4.94], [6.73, 3.37, 2.35], [5.98, 7.13, 8.54], [1.41, 4.12, 9.21], [5.6, 5.32, 3.95], [11.18, 8.32, 9.73], [0.97, 11.67, 0.53], [5.66, 4.43, 10.22], [6.31, 2.54, 5.04], [10.38, 11.45, 4.97], [3.77, 6.68, 10.33], [5.87, 0.01, 9.4], [8.16, 1.5, 1.09], [0.02, 3.3, 0.46], [1.89, 7.07, 8.57], [10.11, 10.67, 0.44], [2.51, 1.82, 11.82], [8.58, 8.03, 9.59], [0.68, 1.75, 9.88], [7.6, 4.25, 0.01], [0.61, 1.36, 5.02], [8.72, 3.65, 7.46], [4.88, 10.51, 7.01], [1.25, 9.68, 8.14], [8.24, 8.72, 0.17], [3.94, 4.89, 8.3], [0.69, 9.95, 5.42], [4.65, 1.16, 7.07], [9.96, 1.27, 8.66], [5.93, 8.38, 5.64], [11.58, 3.21, 7.49], [2.26, 2.25, 7.32], [9.55, 3.69, 1.68], [4.11, 3.07, 2.72], [3.01, 9.72, 1.56]], "Ni": [[6.73, 6.72, 11.12], [2.1, 4.4, 1.47], [3.02, 8.87, 6.72], [1.96, 7.52, 5.18], [0.09, 6.37, 4.34], [6.43, 9.36, 10.35], [9.81, 5.87, 3.21], [11.26, 10.2, 2.69], [3.35, 0.47, 1.87], [2.03, 3.32, 4.77]], "Ta": [[11.66, 10.98, 10.07], [4.21, 11.17, 11.51], [2.09, 9.08, 10.89], [3.11, 4.29, 11.2], [10.07, 10.11, 7.45], [4.9, 5.31, 1.11], [8.68, 10.82, 2.63], [7.13, 9.71, 7.92], [1.44, 11.37, 3.29], [6.67, 5.4, 6.51], [0.05, 5.94, 1.82], [3.7, 9.91, 4.26], [5.42, 2.15, 0.23], [1.39, 5.13, 6.41], [10.41, 8.49, 4.72], [11.84, 7.66, 6.84], [9.71, 8.13, 2.17], [3.59, 1.19, 4.46], [1.49, 2.2, 2.48], [9.93, 2.15, 5.74], [10.79, 1.05, 2.54], [10.9, 5.88, 8.66], [7.72, 2.03, 10.12], [9.69, 6.28, 11.66], [8.68, 7.47, 7.05], [1.24, 8.33, 3.03], [0.75, 6.19, 10.93], [4.44, 7.53, 3.11], [2.61, 5.49, 3.58], [10.29, 1.27, 11.47], [5.71, 0.41, 2.49], [8.7, 11.0, 9.86], [7.81, 7.12, 4.38], [6.98, 11.2, 0.19], [10.18, 5.42, 5.87], [10.33, 3.76, 10.26], [8.0, 5.3, 9.28], [6.4, 9.33, 2.62], [4.0, 6.64, 6.18], [4.01, 2.1, 9.62], [2.63, 11.64, 9.21], [4.17, 3.82, 5.85], [0.2, 0.3, 7.41], [4.22, 9.09, 9.08], [11.45, 3.82, 3.85], [7.28, 6.46, 1.8], [8.2, 1.27, 3.91], [5.01, 8.31, 0.29], [8.27, 4.25, 4.29], [7.74, 0.52, 7.12], [6.28, 2.93, 7.96], [8.04, 9.94, 5.25]]}}, "density": {"method": "The volume that VASP's r²SCAN gave after the learned potential's quench.", "known_error": "Against 31 measured amorphous metals it was 3% high on average, and its root-mean-square error in a change was 9%.", "g_per_cm3": 13.5}, "resistivity": {"method": "Calculated by the Kubo–Greenwood formula, in r²SCAN without spin, by our plane-wave PAW DFT code, at 500 eV on a shifted 3×3×3 mesh. The formula's delta function is broadened to a half-width of 0.1 eV at 1/e of its height. The conductivity is averaged over the axes. The structure is VASP's relaxed one, with no thermal motion, so the temperature enters only by the Fermi function. Spin–orbit coupling, localisation beyond the cell, and a real sample's impurities, voids and surfaces are left out.", "known_error": "It narrowly missed our bar on 93 measured amorphous metals with under 40% of Mn, Fe and Co. It was about 10% low on average, and the root-mean-square error of the logarithm was 26% (32% among films), against 53% for one constant. By a split made afterwards, the 71 that are based on transition metals give 21% against 28%, with 83% of clearly different pairs in the right order, where our bar is 85%. All ten that measure over 300 µΩ cm came out at 0.4 to 0.7 of that. Only one of the 93 held nitrogen, and none was a boride or phosphide of an early transition metal.", "at_300_k_microohm_cm": 128.0, "at_other_broadenings_microohm_cm": {"0.05 eV": 129.0, "0.2 eV": 127.0, "0.4 eV": 123.0}, "notes_on_the_results": {"cautions": ["Among the checked alloys that were calculated at 100 to 200 µΩ cm, one constant did as well as this method (22%), so a small difference from another such alloy may not be real."]}}, "density_of_states": {"method": "Our sums over the same levels, in r²SCAN without spin, by our plane-wave PAW DFT code, each broadened by exp(−x²/s²) with s = 0.15 eV, and counting both spins.", "known_error": "It wasn't checked against measurements. A measured Sommerfeld coefficient is larger than the bare one, by the electrons' coupling to vibrations and spins.", "at_the_fermi_level_per_ev_and_atom": 0.83}, "run_times": ["r²SCAN ground state and Kubo–Greenwood sums in our DFT code (100 atoms): 410 s on 16 vCPUs (AMD EPYC)."]}